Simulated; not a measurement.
{"formula": "Hf2ZrBi", "space_group": "P4/mmm", "property": "Bader charges", "method": {"name": "r²SCAN, with Bader's analysis of the density", "program": "our DFT code", "known_error": "In our tests on over 100 crystals, our DFT code's and VASP's mean charges of an element differed by 0.01 e in the median, and by about 0.3 e at most, in perchlorates, where our DFT code's match a calculation with all the electrons."}, "notes": ["A Bader charge is not an oxidation state: in a salt it's usually smaller, and in an alloy it also counts how the atoms share the space.", "Our own script averages the atoms' charges, and gives any maximum of the density on a bond between two like atoms of a non-metal or metalloid to those atoms.", "Electrons between the atoms, as in an electride, count as an atom's unless the density has a maximum there.", "The values leave out spin–orbit coupling."], "values": {"mean_charges_e": {"Hf": 0.35, "Zr": 0.59, "Bi": -1.3}, "mean_basin_volumes_Å3": {"Hf": 21.3, "Zr": 19.2, "Bi": 29.5}}, "structure": {"cell": {"a": 3.747, "c": 6.512}, "sites": [["Hf", "2g", 0, 0, 0.25], ["Zr", "1c", 0.5, 0.5, 0], ["Bi", "1d", 0.5, 0.5, 0.5]], "relaxed_in": "r²SCAN", "starting_structure": "a calculated one from the Alexandria database"}, "ground_state": {"method": "r²SCAN", "program": "our DFT code", "energy_above_hull_meV_per_atom": 96, "magnetic_order": "none"}, "notes_on_the_results": {"notes": ["The remaining notes are on the crystal's structure and ground state.", "The crystal lies 96 meV per atom above another structure of this formula, one built by analogy with a form of ZrTi₂Bi, in space group Cmcm."]}, "run_times": {"this_property": ["Our DFT code, r²SCAN single point with Bader charges (4 atoms, 2,250 k-points): 47 s on 4 vCPUs (Intel Xeon)."]}}